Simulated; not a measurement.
{"formula": "Sr4IrAu", "space_group": "P4/mmm", "property": "relaxed structure and formation energy", "method": {"name": "r²SCAN", "program": "our DFT code", "known_error": "On alloys and other crystals with few anions or none in our tests, it missed measured formation enthalpies by 0.05 eV per atom and volumes by 1.5% on average. Its competing phases and elements may have used any of our builds. Put on one zero, their energies agreed within 0.13 meV per atom in nine of ten, but about one magnetic run in fifty ended in another state."}, "notes": ["A learned potential took the relaxation's first steps, and DFT finished it. No distortion of lower symmetry was looked for, except any that an order of spins or orbitals brings, so the crystal may be unstable against one.", "The values with spin–orbit coupling rest on a further run, with no atom moved. All the others leave it out. In our tests on six compounds, our DFT code and VASP differed by 0.01 eV per atom on average in the coupling's effect on the formation energy.", "The hull is built from a list of measured and predicted phases of these elements, in the same method. Most of those were relaxed by a learned potential and then loosely by DFT, which in a few left the potential's cell as it was.", "In our tests the cohesive energies of 22 transition metals missed by 0.4 eV per atom on average, and a compound carries its elements' errors in proportion.", "The states at the Fermi level are averaged over about 0.1 eV.", "The formation energy is relative to fcc Sr (ferromagnetic in r²SCAN, unlike the real metal; the moments lower that metal by about 8 meV per Sr atom), fcc Ir and fcc Au.", "Our list of phases has no other structure of this formula, so none was compared."], "structure": {"cell": {"a": 5.219, "c": 7.455}, "sites": [["Sr", "4i", 0, 0.5, 0.2359], ["Ir", "1a", 0, 0, 0], ["Au", "1d", 0.5, 0.5, 0.5]], "relaxed_in": "r²SCAN", "before_relaxation": {"source": "a calculated one from the Alexandria database", "space_group": "P4/mmm", "cell": {"a": 5.256, "c": 7.509}, "sites": [["Sr", "4i", 0, 0.5, 0.2359], ["Ir", "1a", 0, 0, 0], ["Au", "1d", 0.5, 0.5, 0.5]]}}, "values": {"formation_energy_eV_per_atom": -0.388, "energy_above_hull_meV_per_atom": 40, "cohesive_energy_eV_per_atom": 3.34, "band_gap_eV": 0.0, "states_at_fermi_level_per_eV_per_atom": 0.14, "unenhanced_sommerfeld_coefficient_mJ_per_K2_per_mol_of_atoms": 0.34, "density_g_per_cm3": 6.05, "volume_Å3_per_atom": 33.85, "magnetic_order": "none", "formation_energy_with_spin_orbit_eV_per_atom": -0.375, "band_gap_with_spin_orbit_eV": 0.0, "states_at_fermi_level_with_spin_orbit_per_eV_per_atom": 0.04, "dimensions_of_bonding": 3, "is_polar": false, "nearest_neighbours_Å": {"Sr–Ir": 3.15, "Sr–Au": 3.27}, "neighbours": {"Sr": "2 Ir at 3.15 Å, 2 Au at 3.27 Å and 6 Sr (1 at 3.52, 4 at 3.69 and 1 at 3.94 Å)", "Ir": "8 Sr at 3.15 Å [cube]", "Au": "8 Sr at 3.27 Å [cube]"}, "lowest_mixture_of_other_formulas": [{"formula": "Sr2Au", "space_group": "Pbca", "share_of_atoms": 0.5, "formation_energy_eV_per_atom": -0.59, "structure_is_by_analogy": true}, {"formula": "SrIr", "space_group": "P6_3/mmc", "share_of_atoms": 0.267, "formation_energy_eV_per_atom": -0.361, "structure_is_by_analogy": true}, {"formula": "Sr6Ir", "space_group": "Pnma", "share_of_atoms": 0.233, "formation_energy_eV_per_atom": -0.158, "structure_is_from": "Alexandria"}], "energy_above_that_mixture_meV_per_atom": 40}, "notes_on_the_results": {"notes": ["No lower state came from starting with parallel spins.", "It has no gap, as the valence and conduction bands overlap, by at least 0.38 eV.", "With spin–orbit coupling it has no gap, as the valence and conduction bands overlap by at least 0.03 eV. Without it there is none, as they overlap by at least 0.38 eV. The two overlaps come from different k-points, so a change in them needn't all be the coupling's."]}, "run_times": {"relaxation_and_ground_state": ["The learned potential PET-MAD, first guess at the structure, which DFT may not use (6 atoms): 16 s on 4 vCPUs (AMD EPYC).", "Our DFT code, r²SCAN single point, 5 runs (6 atoms): from 7 s (150 k-points, light settings) to 13 s (150 k-points, spin-polarised, light settings) on 4 vCPUs (AMD EPYC), summing to 54 s.", "Our DFT code, r²SCAN relaxation (6 atoms, 245 k-points, 4 steps): 13 s on 4 vCPUs (AMD EPYC).", "Our DFT code, r²SCAN single point with band energies, 3 runs (6 atoms, 216 k-points): from 12 s (bands at 10 k-points) to 28 s (bands at 123 k-points) on 4 vCPUs (AMD EPYC), summing to 56 s.", "Our DFT code, r²SCAN single point with band energies (6 atoms, 216 k-points, bands at 365 k-points): 10 s on 16 vCPUs (AMD EPYC).", "Our DFT code, r²SCAN single point with density of states (6 atoms, 108 k-points, 864-point k-mesh for the density of states): 16 s on 4 vCPUs (AMD EPYC).", "Our DFT code, r²SCAN+SOC single point with density of states (6 atoms, 108 k-points, 864-point k-mesh for the density of states): 30 s on 16 vCPUs (AMD EPYC).", "Our DFT code, r²SCAN+SOC single point with band energies (6 atoms, 108 k-points, bands at 13 k-points): 25 s on 4 vCPUs (AMD EPYC).", "Together these used 23 vCPU-minutes."]}}